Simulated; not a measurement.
{"formula": "Cs2NaHoCl6", "space_group": "Fm-3m", "property": "dielectric response", "method": {"name": "r²SCAN perturbation theory for the field, and r²SCAN+rVV10 finite displacements for the vibrations, at 0 K", "program": "our DFT code", "known_error": "In our tests against measurements, in r²SCAN, electronic permittivities of main-group and closed-shell compounds were typically 4% too high (65 crystals), and static ones under 20 were 4% off (85, mostly measured at room temperature), but no tested crystal had 4f in the core without being an oxide."}, "notes": ["The indices and the reflectance, at normal incidence, hold well below the gap and above the vibrations, and the polarisability is by Clausius and Mossotti's relation.", "Tensors have x along a and y in the plane of a and b, and a Born tensor is that of the atom at its site's listed position, with a row for each direction of the field.", "The listed frequencies are harmonic, at Γ and transverse, with each degenerate set given once. Stability away from Γ wasn't calculated.", "The remaining notes are on the crystal's structure and ground state.", "Ho is calculated as trivalent, with its 4f electrons held in the core, so their moment and levels are left out. Its PAW file is pslibrary's, regenerated with an added f projector that was set by agreement with VASP.", "The gap in r²SCAN+rVV10 is usually too narrow, but the 4f levels that are left out, above all Pr's and Tb's, can really lie inside a wide gap, and make the real one narrower still."], "structure": {"cell": {"a": 10.611}, "sites": [["Cs", "8c", 0.25, 0.25, 0.25], ["Na", "4a", 0, 0, 0], ["Ho", "4b", 0.5, 0.5, 0.5], ["Cl", "24e", 0.2548, 0, 0]], "relaxed_in": "r²SCAN+rVV10", "starting_structure": "a calculated one from the Materials Project"}, "values": {"static_permittivity": 7.18, "electronic_permittivity": 2.71, "ionic_permittivity": 4.48, "refractive_index": 1.64, "principal_refractive_indices": [1.645, 1.645, 1.645], "birefringence": 0.0, "reflectance_below_the_gap": 0.059, "electronic_polarisability_Å3_per_formula_unit": 25.8, "static_permittivity_tensor": [[7.18, 0, 0], [0, 7.18, 0], [0, 0, 7.18]], "electronic_permittivity_tensor": [[2.71, 0, 0], [0, 2.71, 0], [0, 0, 2.71]], "born_charges_e": [{"site": "Cs", "mean": 1.31}, {"site": "Na", "mean": 1.24}, {"site": "Ho", "mean": 3.41}, {"site": "Cl", "mean": -1.21, "tensor": [[-1.85, 0, 0], [0, -0.89, 0], [0, 0, -0.89]]}], "infrared_active_frequencies_cm-1": [56, 105, 186, 262], "permittivity_that_each_adds": [1.67, 2.15, 0.02, 0.64], "other_optical_frequencies_cm-1": [28, 48, 82, 128, 240, 299], "highest_polar_longitudinal_frequency_cm-1": 296}, "ground_state": {"method": "r²SCAN+rVV10", "program": "our DFT code", "energy_above_hull_meV_per_atom": 0, "magnetic_order_without_4f_moments": "none"}, "notes_on_the_results": {"notes": ["Of the 4.48 that the ions add to the mean permittivity, 2.15 comes from the vibration at 105 cm⁻¹ (kinetic energy 70% Cl and 24% Ho), 1.67 from that at 56 cm⁻¹ (60% Cs, 20% Ho and 17% Cl) and 0.64 from that at 262 cm⁻¹ (80% Cl and 13% Ho). The polar vibrations' mean frequency, weighted by what each adds and taken over inverse squares, is 78 cm⁻¹.", "The lowest optical vibration's kinetic energy is 100% Cl, and the highest one's 100% Cl.", "The structure's symmetry forbids piezoelectricity."]}, "run_times": {"this_property": ["Our DFT code, r²SCAN+rVV10 finite-difference Γ-point phonons with their ground state (10 atoms, 3×3×3 k-mesh): 4.3 min on 16 vCPUs (AMD EPYC).", "Our DFT code, r²SCAN DFPT permittivity and Born charges with their ground state (10 atoms, 3×3×3 k-mesh, 4×4×4 k-mesh for the field's response in a reduced basis, 10×10×10 k-mesh for the sum of the electric susceptibility): 2.6 min on 4 vCPUs (AMD EPYC).", "Together these used 80 vCPU-minutes."]}}